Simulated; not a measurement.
{"formula": "Pd12InBi3", "space_group": "P4/mmm", "property": "orbital make-up of the electronic states", "method": {"name": "r²SCAN, with Löwdin's projections of the states", "program": "our DFT code", "known_error": "In our tests on 61 crystals, our DFT code and VASP agreed within 0.05 eV on a centre and 1 point on a share nine times in ten, but another choice of orbitals often changes a share by 10 to 60% of itself, and typically moves a centre by 0.1 eV, or by 0.3 for an early metal's d and 0.7 for a metal's p."}, "notes": ["Our DFT code projects the states on free atoms' orbitals, made orthogonal by Löwdin's method, and our own script averages over energy, so counts and shares are approximate.", "A shell's centre is the mean energy of the middle 80% of its filled states, over all its element's atoms, and its marks are the means around their 10% and 90% points. Its count includes its share of the bonds, so a formally empty shell has one too.", "Energies are from the Fermi level, and states are counted down to −12 eV, or −17 for In 5s, In 5p, Bi 6s and Bi 6p. A shell may have gaps between its marks, so its centre is a mean and needn't be a level. Weight in a distant band can pull a mark far out, and the centre too.", "Densities of states are of both spins, and are converged to about 5%, except beside narrow peaks and in dips. Those at the Fermi level are averaged over about 0.1 eV, so beside a steep edge they take in its tail.", "The rest of the states lies in shells that aren't named, such as most elements' outer s, or in no orbital, as between the atoms. Most metals' empty p shells aren't projected on, so their neighbours' counts and shares take in part of that weight.", "These states are calculated without spin–orbit coupling, which would split Bi 6p and In 5p."], "structure": {"cell": {"a": 4.082, "c": 16.232}, "sites": [["Pd", "1a", 0, 0, 0], ["Pd", "1b", 0, 0, 0.5], ["Pd", "2g", 0, 0, 0.2497], ["Pd", "4i", 0, 0.5, 0.1204], ["Pd", "4i", 0, 0.5, 0.3736], ["In", "1c", 0.5, 0.5, 0], ["Bi", "1d", 0.5, 0.5, 0.5], ["Bi", "2h", 0.5, 0.5, 0.2434]], "relaxed_in": "r²SCAN", "starting_structure": "a calculated one from the Alexandria database"}, "values": {"filled_shells": {"Pd 4d": {"electrons_per_atom": 9.3, "centre_eV": -2.93, "lower_mark_eV": -4.7, "upper_mark_eV": -1.3}, "In 5s": {"electrons_per_atom": 1.2, "centre_eV": -6.12, "lower_mark_eV": -8.0, "upper_mark_eV": -1.0}, "In 5p": {"electrons_per_atom": 1.9, "centre_eV": -3.97, "lower_mark_eV": -6.0, "upper_mark_eV": -1.6}, "Bi 6s": {"electrons_per_atom": 1.7, "centre_eV": -11.53, "lower_mark_eV": -12.8, "upper_mark_eV": -2.7}, "Bi 6p": {"electrons_per_atom": 2.9, "centre_eV": -4.79, "lower_mark_eV": -6.3, "upper_mark_eV": -1.5}}, "states_at_the_fermi_level_per_eV_per_atom": 0.48, "mean_states_per_eV_per_atom_in_ranges_from_the_fermi_level": {"−1.5 to 0 eV": 0.68, "−0.3 to 0 eV": 0.27, "0 to 0.3 eV": 0.67, "0 to 1.5 eV": 0.45}, "shares_at_the_fermi_level_percent": {"Pd 4d": 55, "Bi 6p": 28, "In 5p": 2, "Bi 6s": 2, "In 5s": 1, "the rest": 13}, "states_at_the_fermi_level_per_eV_per_atom_of_its_element": {"Pd 4d": 0.35, "In 5s": 0.043, "In 5p": 0.17, "Bi 6s": 0.039, "Bi 6p": 0.71}}, "ground_state": {"method": "r²SCAN", "program": "our DFT code", "energy_above_hull_meV_per_atom": 11, "magnetic_order": "none"}, "notes_on_the_results": {"notes": ["Within 1.5 eV of the Fermi level the density of states, per eV and atom and averaged over about 0.1 eV, is highest (1.61) at the lower end of that range. Within 1.5 eV of the Fermi level it is lowest (0.14) at −0.40 eV."]}, "run_times": {"this_property": ["Our DFT code, r²SCAN single point with density of states (16 atoms, 243 k-points, 1,024-point k-mesh for the density of states): 34 s on 16 vCPUs (AMD EPYC)."]}}